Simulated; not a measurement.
{"formula": "Bi3Mn2O7", "space_group": "P2_1", "property": "band gap", "method": {"name": "HSE06, without phonons or spin–orbit coupling, but for the values that name the coupling", "program": "dft", "known_error": "In our tests on 44 magnetic insulators of 3d metals, HSE06 missed the measured gap, mostly an edge of absorption, by 0.7 eV on average, and was usually too wide."}, "notes": ["That is with the moments along c, and is only an estimate, since a magnet's band edges may be other states in the two methods.", "Coordinates of k are in the reciprocal axes of the conventional cell.", "The remaining notes are on the crystal's structure and ground state.", "r²SCAN+U can choose the wrong magnetic order, or give one to a crystal that really has none."], "caution": "The crystal's structure or ground state is in some doubt; see the notes after the results.", "values": {"band_gap_eV": 2.41, "gap_type": "indirect", "valence_top_at": "zone-boundary point k = (0, 0.5, 0)", "conduction_bottom_at": "zone-boundary point k = (0.5, 0.5, −0.5)", "least_direct_gap_eV": 2.72, "least_direct_gap_at": "zone-boundary point k = (0.5, 0.5, −0.5)", "band_gap_with_spin_orbit_eV": 2.33, "sizes_of_the_largest_moments_within_atomic_spheres_μB": {"Mn": 4.09}}, "structure": {"cell": {"a": 5.644, "b": 6.008, "c": 10.722, "beta": 105.64}, "sites": [["Bi", "2a", 0.0195, 0, 0.1479], ["Bi", "2a", 0.257, 0.111, 0.5364], ["Bi", "2a", 0.489, 0.0702, 0.8819], ["Mn", "2a", 0.1554, 0.4833, 0.3038], ["Mn", "2a", 0.3827, 0.5507, 0.7002], ["O", "2a", -0.1333, 0.1705, 0.9652], ["O", "2a", 0.0755, 0.7445, 0.6996], ["O", "2a", 0.0727, 0.2099, 0.6771], ["O", "2a", 0.3082, 0.4515, 0.5065], ["O", "2a", 0.3414, 0.2795, 0.2288], ["O", "2a", 0.3886, 0.4342, 0.8904], ["O", "2a", 0.4181, 0.6977, 0.2972]], "relaxed_in": "r²SCAN+U (U = 1.7 eV on Mn)", "starting_structure": "a calculated one from the Materials Project"}, "ground_state": {"method": "r²SCAN+U", "program": "dft", "energy_above_hull_meV_per_atom": 59, "band_gap_eV": 1.47, "band_gap_with_spin_orbit_eV": 1.39, "magnetic_order": "antiferromagnetic"}, "notes_on_the_results": {"notes": ["The gap with spin–orbit coupling is HSE06's, less the 0.08 eV that the coupling takes from the gap in r²SCAN+U on this structure.", "The remaining notes are on the crystal's structure and ground state.", "The crystal's relaxation moved far from the starting structure.", "In rougher runs, whose k-points may differ, another magnetic order lies only 1.8 meV per Mn below the one that is given, and has a gap in r²SCAN+U that is about 0.4 eV wider."]}, "run_times": {"this_property": ["HSE06 single point with band energies (24 atoms, 24 k-points, bands at 6 k-points, spin-polarised): 1.9 min on 16 vCPUs (AMD EPYC)."]}}